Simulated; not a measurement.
{"material": "amorphous Ge₂₁Sb₁₇Te₆₂", "family": "selector and phase-change alloys", "design": {"base": "Te", "second": "Ge", "second_percent": 21, "third": "Sb", "third_percent": 17, "fourth": null, "fourth_percent": 0}, "nominal_atomic_percent": {"Ge": 21.0, "Sb": 17.0, "Te": 62.0}, "method": "A learned potential (a NEP) cooled 6 melts of about 100 atoms (starting temperature 1200 K) at 0.7 to 6.3 K/ps, under 0.3 GPa, and another, PET-MAD, annealed them. r²SCAN+rVV10 then relaxed each glass's atoms and volume at 0 K. The melts were cooled under a load, which was chosen to bring six trial glasses near their measured densities. So fast a quench leaves more disorder than a real glass has, and the composition may really crystallise or unmix. The cells were relaxed in r²SCAN+rVV10 at one k-point, without spin, first by VASP and then more tightly by our DFT code, which moved a cell's atoms by up to 0.16 Å. The density, the neighbours, the spectrum and HSE06's levels are our DFT code's, of the cells as it left them. The moduli, the formation energy and any dielectric constant are VASP's, of the cells as VASP had left them. A cell counts as relaxed if no force is over 0.15 eV/Å. A learned potential proposes how the ions follow a strain or a field, and directions in which it slides are pinned. That can leave one cell's modulus a fifth too high. The moduli are Voigt's averages, an upper bound. Neighbours are counted within 0.4 Å of the sum of their covalent radii but not across four-membered rings, and their means are over the atoms. The mean bond length averages each kind of bond's median. The formation energy is from the elements' crystals and molecules, whose runs had their own cutoff and k-meshes, with no correction. The electrons' responses are plain r²SCAN's. The spectrum is our DFT code's, of independent electrons on a 2×2×2 mesh, with the empty bands raised by HSE06's shift. Tauc's line is fitted where α is 100,000 to 400,000 per cm. The index is at 1550 nm, from that spectrum alone. The index leaves out the defects' absorption, below the Tauc gap or under 0.25 eV in r²SCAN. A nearly gapless cell's index can be a fifth from the others'. In plain r²SCAN the mean gap of the cells is 0.51 eV at Γ, but 0.28 eV on the spectrum's mesh, so a gap at Γ can overstate a cell's band gap.", "check_against_measurements": {"summary": "Against measurements on chalcogenide films and glasses, this method's mean error, and its root-mean-square error in a change, were: density 3% low and 4% (32 cases, and 1 with no value); Young's modulus 14% low and 20% (32 cases); index 7% high and 11% (18 cases); dielectric constant κ 4% high and 24% (8 cases, and 2 with no value); Tauc gap 22% low and 29% (27 cases). Over amorphous materials of all sorts, they were 1% high and 2% for 50 bond lengths, and 1% high and 13% for 53 coordination numbers. Between like materials the Tauc gap did no better than predicting no change. There were too few cases to judge dielectric constant κ. No formation energy or thermal conductivity was compared. The check didn't have our DFT code's relaxation, spectra and levels, so the errors with those are untested.", "properties": {"density": {"bar": "met", "least_change_taken_as_resolved": "10%"}, "Young's modulus": {"bar": "missed, with an error in a change of 20%, against a bar of 13% and 44% for predicting no change", "least_change_taken_as_resolved": "22%"}, "refractive index": {"bar": "missed, with an error in a change of 11%, against a bar of 3.5% and 22% for predicting no change", "least_change_taken_as_resolved": "13%"}, "mean bond length": {"bar": "missed, with an error in a change of 2.7% among films, against a bar of 2% and 22% for predicting no change", "least_change_taken_as_resolved": "4%"}, "mean coordination number": {"bar": "missed, with an error in a change of 13% (15% among films), against a bar of 10% and 69% for predicting no change", "least_change_taken_as_resolved": "17%"}}, "failed": {"Tauc gap, between like materials": "an error in a change of 29%, against a bar of 9% and 24% for predicting no change"}}, "caution": "Some of these results are doubtful; see the notes after them.", "density_g_per_cm3": {"mean": 5.675, "standard_error": 0.012, "cells": 5}, "youngs_modulus_gpa": null, "refractive_index": {"mean": 4.789, "standard_error": 0.059, "cells": 5}, "tauc_gap_ev": {"mean": 0.583, "standard_error": 0.025, "cells": 5}, "mean_coordination": {"mean": 2.727, "standard_error": 0.027, "cells": 5}, "mean_bond_length_angstrom": {"mean": 2.785, "standard_error": 0.004, "cells": 5}, "formation_energy_ev_per_atom": {"mean": 0.032, "standard_error": 0.004, "cells": 5}, "reuss_lower_bound_on_youngs_modulus_gpa": null, "neighbours": {"Ge": {"Ge": {"number": 0.321, "median_distance_angstrom": 2.563}, "Sb": {"number": 0.028, "median_distance_angstrom": 2.737}, "Te": {"number": 3.113, "median_distance_angstrom": 2.684}}, "Sb": {"Ge": {"number": 0.036, "median_distance_angstrom": 2.737}, "Sb": {"number": 0.095, "median_distance_angstrom": 2.988}, "Te": {"number": 3.262, "median_distance_angstrom": 2.907}}, "Te": {"Ge": {"number": 1.061, "median_distance_angstrom": 2.684}, "Sb": {"number": 0.881, "median_distance_angstrom": 2.907}, "Te": {"number": 0.354, "median_distance_angstrom": 2.843}}}, "spectrum": {"note": "Near and below the gap it includes the defect states that so fast a quench leaves. There one cell's transition can dominate, and so coarse a mesh can exaggerate it. Points that those lowest transitions dominate are left out.", "photon_energy_ev": [0.1, 1.1, 1.6, 2.1, 2.6, 3.1, 3.6], "epsilon_2": [0.0, 9.226, 15.782, 19.618, 19.716, 17.878, 14.86]}, "each_cells_hse06_gap_between_levels_at_gamma_ev": [0.692, 0.765, 0.902, 0.689, 0.598], "hse06_shift_of_the_spectrum_ev": 0.27, "each_cells_refractive_index": [4.676, 4.888, 4.636, 4.925, 4.841], "notes_on_the_results": {"why_null": "Values of youngs_modulus_gpa and reuss_lower_bound_on_youngs_modulus_gpa that aren't known to be sound are left out.", "remarks": ["2 of the 6 melts showed Bragg peaks at first, and ended amorphous only when cooled again, faster.", "1 of the 6 melts ended with crystallites or stacked layers, and is left out.", "Cell 1 gave no response to a field. As VASP had left it, its gap in r²SCAN is under 0.25 eV, which is too narrow for a finite field.", "Cell 2 gave no response to a field. The electrons didn't reach self-consistency.", "Cell 3 gave no response to a field. As VASP had left it, its Born charges missed their sum rule by over 0.1 e an atom, as a stalled run's can, and it is left out.", "Cell 4 gave no response to a field. As VASP had left it, its gap in r²SCAN is under 0.25 eV, which is too narrow for a finite field.", "HSE06's highest filled and lowest empty levels at Γ may be a defect's.", "HSE06's shift is how much further apart it puts the six levels on each side of the gap, on average, than r²SCAN does.", "Tauc's line is fitted to the cells' mean r²SCAN spectrum of independent electrons, raised by HSE06's shift, where α is 100,000 to 400,000 cm⁻¹.", "The cells that have a spectrum have a mean density of 5.675 g/cm³.", "These cells' mean spectrum absorbs at the index's wavelength (α is about 40,000 cm⁻¹), so that figure is the real part."]}, "run_times": ["melt and quench on a learned NEP in LAMMPS, and an anneal on PET-MAD-S 1.6, 6 runs (98 to 105 atoms): 715 to 1,763 s each on 4 vCPUs (AMD EPYC, Intel Xeon).", "r²SCAN+rVV10 relaxation in our DFT code, 5 runs (98 to 105 atoms): 83 to 203 s each on 8 vCPUs (AMD EPYC, Intel Xeon).", "r²SCAN optical spectrum and HSE06 levels in our DFT code, 5 runs (98 to 105 atoms): 116 to 203 s each on 16 vCPUs (AMD EPYC, Intel Xeon)."]}